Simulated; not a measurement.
{"series": "on amorphous SiO₂ with 4.1 OH per nm²: first MEt₃ binds at O–H and loses Et as C₂H₆; and in this step the grafted group loses Et as C₂H₆ to another O–H", "what_changes": "the central atom M", "about": "These values are gathered from the members' own records, and the series may have further members that aren't given here. A pair of members is compared in the methods that have both. The methods disagree on it if two put it in opposite orders, each by more than any stated margin, and it's otherwise too close to tell if one is within that margin. Signs are counted likewise. A percentage is null where the mean size is within the margin. Agreement between methods doesn't show that they're right.", "quantities": [{"quantity": "the barrier from the lowest earlier minimum on the surface to the saddle, in eV", "methods_and_checks": ["Plane-wave PAW DFT on slabs in the DFT code, with no zero-point terms. A learned potential proposed the structures, r²SCAN+rVV10 converged them, and any other method is a single point on those. This sort of step missed our check against measurements. Against 4 measured apparent activation energies, of silanes with silica's OH and of water with Al–CH₃, with zero-point terms added, r²SCAN+rVV10 was off by 0.27 eV on average (31% of their mean size), and too low in 2. On the same structures the error was 0.26 eV (30%) in HSE06-D3(BJ), 0.28 eV (33%) in rev-vdW-DF2, 0.48 eV (56%) in RPBE. Of 5 differences over 0.3 eV between those cases, r²SCAN+rVV10 had the right sign in 3, and was off by 0.45 eV (55%) on average. One reference was measured in supercritical CO₂, and one is our slope through two measured rates. No barrier of a metal precursor, or on a nitride, was checked. As a rough test of energies, one molecule's ligand exchanges in r²SCAN+rVV10 released this share of a whole cycle's measured heat, which includes the film's condensation: 72% for Al₂O₃. RPBE has no dispersion term, so can put a state that dispersion binds, as it does a large adsorbed molecule, far too high. The methods' agreement is therefore also counted without it. A value “on a cluster” is a hybrid's on the slab, corrected to the named method on a cluster that is cut from it, and so isn't independent of that hybrid's."], "members": [{"member": "Al", "note": "Its own record lists a doubt. Its first exchange was kept to paired silanols, and so may be at another site than that exchange's own record has. Its path starts with a bond already parted, so its barrier may be only a later part's. It lies at whichever site of one amorphous patch its own search chose, so a difference from another member can be that of their sites.", "r²SCAN+rVV10": 0.54, "CCSD(T) on a cluster": 0.62, "HSE06-D3(BJ)": 0.56, "rev-vdW-DF2": 0.49, "RPBE": 0.62, "ωB97M-V": 0.6}, {"member": "Ga", "note": "Its first exchange was kept to paired silanols, and so may be at another site than that exchange's own record has. It lies at whichever site of one amorphous patch its own search chose, so a difference from another member can be that of their sites.", "r²SCAN+rVV10": 1.03, "CCSD(T) on a cluster": 1.23, "HSE06-D3(BJ)": 1.09, "rev-vdW-DF2": 1.02, "RPBE": 1.15, "ωB97M-V": 1.22}], "agreement": {"margin": 0.03, "all methods but CCSD(T) on a cluster and RPBE": {"on_each_member's_sign": {"agree": 2, "disagree": 0}, "on_each_pair's_order": {"agree": 1, "disagree": 0}}, "all methods": {"on_each_member's_sign": {"agree": 2, "disagree": 0}, "on_each_pair's_order": {"agree": 1, "disagree": 0}}, "HSE06-D3(BJ) against r²SCAN+rVV10": {"on_each_member's_sign": {"agree": 2, "disagree": 0}, "on_each_pair's_order": {"agree": 1, "disagree": 0}, "mean_difference": 0.04, "mean_absolute_difference_as_percent_of_the_mean_size": 5.1, "mean_absolute_difference_in_changes_between_members_as_percent_of_their_mean_size": 8.2}, "rev-vdW-DF2 against r²SCAN+rVV10": {"on_each_member's_sign": {"agree": 2, "disagree": 0}, "on_each_pair's_order": {"agree": 1, "disagree": 0}, "mean_difference": -0.03, "mean_absolute_difference_as_percent_of_the_mean_size": 3.8, "mean_absolute_difference_in_changes_between_members_as_percent_of_their_mean_size": 8.2}, "ωB97M-V against r²SCAN+rVV10": {"on_each_member's_sign": {"agree": 2, "disagree": 0}, "on_each_pair's_order": {"agree": 1, "disagree": 0}, "mean_difference": 0.125, "mean_absolute_difference_as_percent_of_the_mean_size": 15.9, "mean_absolute_difference_in_changes_between_members_as_percent_of_their_mean_size": 26.5}, "CCSD(T) on a cluster against r²SCAN+rVV10": {"on_each_member's_sign": {"agree": 2, "disagree": 0}, "on_each_pair's_order": {"agree": 1, "disagree": 0}, "mean_difference": 0.14, "mean_absolute_difference_as_percent_of_the_mean_size": 17.8, "mean_absolute_difference_in_changes_between_members_as_percent_of_their_mean_size": 24.5}, "RPBE against r²SCAN+rVV10": {"on_each_member's_sign": {"agree": 2, "disagree": 0}, "on_each_pair's_order": {"agree": 1, "disagree": 0}, "mean_difference": 0.1, "mean_absolute_difference_as_percent_of_the_mean_size": 12.7, "mean_absolute_difference_in_changes_between_members_as_percent_of_their_mean_size": 8.2}}}, {"quantity": "the largest rise on the whole way from the reactants to the products, any desorption included, in eV", "methods_and_checks": ["Plane-wave PAW DFT on slabs in the DFT code, with no zero-point terms. A learned potential proposed the structures, r²SCAN+rVV10 converged them, and any other method is a single point on those. This sort of step missed our check against measurements. Against 4 measured apparent activation energies, of silanes with silica's OH and of water with Al–CH₃, with zero-point terms added, r²SCAN+rVV10 was off by 0.27 eV on average (31% of their mean size), and too low in 2. On the same structures the error was 0.26 eV (30%) in HSE06-D3(BJ), 0.28 eV (33%) in rev-vdW-DF2, 0.48 eV (56%) in RPBE. Of 5 differences over 0.3 eV between those cases, r²SCAN+rVV10 had the right sign in 3, and was off by 0.45 eV (55%) on average. One reference was measured in supercritical CO₂, and one is our slope through two measured rates. No barrier of a metal precursor, or on a nitride, was checked. As a rough test of energies, one molecule's ligand exchanges in r²SCAN+rVV10 released this share of a whole cycle's measured heat, which includes the film's condensation: 72% for Al₂O₃. RPBE has no dispersion term, so can put a state that dispersion binds, as it does a large adsorbed molecule, far too high. The methods' agreement is therefore also counted without it. A value “on a cluster” is a hybrid's on the slab, corrected to the named method on a cluster that is cut from it, and so isn't independent of that hybrid's."], "members": [{"member": "Al", "note": "Its own record lists a doubt. Its first exchange was kept to paired silanols, and so may be at another site than that exchange's own record has. Its path starts with a bond already parted, so its barrier may be only a later part's. It lies at whichever site of one amorphous patch its own search chose, so a difference from another member can be that of their sites.", "r²SCAN+rVV10": 0.54, "CCSD(T) on a cluster": 0.62, "HSE06-D3(BJ)": 0.56, "rev-vdW-DF2": 0.49, "RPBE": 0.62, "ωB97M-V": 0.6}, {"member": "Ga", "note": "Its first exchange was kept to paired silanols, and so may be at another site than that exchange's own record has. It lies at whichever site of one amorphous patch its own search chose, so a difference from another member can be that of their sites.", "r²SCAN+rVV10": 1.03, "CCSD(T) on a cluster": 1.23, "HSE06-D3(BJ)": 1.09, "rev-vdW-DF2": 1.02, "RPBE": 1.15, "ωB97M-V": 1.22}], "agreement": {"margin": 0.03, "all methods but CCSD(T) on a cluster and RPBE": {"on_each_member's_sign": {"agree": 2, "disagree": 0}, "on_each_pair's_order": {"agree": 1, "disagree": 0}}, "all methods": {"on_each_member's_sign": {"agree": 2, "disagree": 0}, "on_each_pair's_order": {"agree": 1, "disagree": 0}}, "HSE06-D3(BJ) against r²SCAN+rVV10": {"on_each_member's_sign": {"agree": 2, "disagree": 0}, "on_each_pair's_order": {"agree": 1, "disagree": 0}, "mean_difference": 0.04, "mean_absolute_difference_as_percent_of_the_mean_size": 5.1, "mean_absolute_difference_in_changes_between_members_as_percent_of_their_mean_size": 8.2}, "rev-vdW-DF2 against r²SCAN+rVV10": {"on_each_member's_sign": {"agree": 2, "disagree": 0}, "on_each_pair's_order": {"agree": 1, "disagree": 0}, "mean_difference": -0.03, "mean_absolute_difference_as_percent_of_the_mean_size": 3.8, "mean_absolute_difference_in_changes_between_members_as_percent_of_their_mean_size": 8.2}, "ωB97M-V against r²SCAN+rVV10": {"on_each_member's_sign": {"agree": 2, "disagree": 0}, "on_each_pair's_order": {"agree": 1, "disagree": 0}, "mean_difference": 0.125, "mean_absolute_difference_as_percent_of_the_mean_size": 15.9, "mean_absolute_difference_in_changes_between_members_as_percent_of_their_mean_size": 26.5}, "CCSD(T) on a cluster against r²SCAN+rVV10": {"on_each_member's_sign": {"agree": 2, "disagree": 0}, "on_each_pair's_order": {"agree": 1, "disagree": 0}, "mean_difference": 0.14, "mean_absolute_difference_as_percent_of_the_mean_size": 17.8, "mean_absolute_difference_in_changes_between_members_as_percent_of_their_mean_size": 24.5}, "RPBE against r²SCAN+rVV10": {"on_each_member's_sign": {"agree": 2, "disagree": 0}, "on_each_pair's_order": {"agree": 1, "disagree": 0}, "mean_difference": 0.1, "mean_absolute_difference_as_percent_of_the_mean_size": 12.7, "mean_absolute_difference_in_changes_between_members_as_percent_of_their_mean_size": 8.2}}}, {"quantity": "the reaction energy, in eV", "methods_and_checks": ["Plane-wave PAW DFT on slabs in the DFT code, with no zero-point terms. A learned potential proposed the structures, r²SCAN+rVV10 converged them, and any other method is a single point on those. This sort of step missed our check against measurements. Against 4 measured apparent activation energies, of silanes with silica's OH and of water with Al–CH₃, with zero-point terms added, r²SCAN+rVV10 was off by 0.27 eV on average (31% of their mean size), and too low in 2. On the same structures the error was 0.26 eV (30%) in HSE06-D3(BJ), 0.28 eV (33%) in rev-vdW-DF2, 0.48 eV (56%) in RPBE. Of 5 differences over 0.3 eV between those cases, r²SCAN+rVV10 had the right sign in 3, and was off by 0.45 eV (55%) on average. One reference was measured in supercritical CO₂, and one is our slope through two measured rates. No barrier of a metal precursor, or on a nitride, was checked. As a rough test of energies, one molecule's ligand exchanges in r²SCAN+rVV10 released this share of a whole cycle's measured heat, which includes the film's condensation: 72% for Al₂O₃. RPBE has no dispersion term, so can put a state that dispersion binds, as it does a large adsorbed molecule, far too high. The methods' agreement is therefore also counted without it. A value “on a cluster” is a hybrid's on the slab, corrected to the named method on a cluster that is cut from it, and so isn't independent of that hybrid's."], "members": [{"member": "Al", "note": "Its own record lists a doubt. Its first exchange was kept to paired silanols, and so may be at another site than that exchange's own record has. Its path starts with a bond already parted, so its barrier may be only a later part's. It lies at whichever site of one amorphous patch its own search chose, so a difference from another member can be that of their sites.", "r²SCAN+rVV10": -0.65, "CCSD(T) on a cluster": -0.71, "HSE06-D3(BJ)": -0.61, "rev-vdW-DF2": -0.73, "RPBE": -1.28, "ωB97M-V": -0.66}, {"member": "Ga", "note": "Its first exchange was kept to paired silanols, and so may be at another site than that exchange's own record has. It lies at whichever site of one amorphous patch its own search chose, so a difference from another member can be that of their sites.", "r²SCAN+rVV10": -0.29, "CCSD(T) on a cluster": -0.3, "HSE06-D3(BJ)": -0.27, "rev-vdW-DF2": -0.34, "RPBE": -0.73, "ωB97M-V": -0.26}], "agreement": {"margin": 0.03, "all methods but CCSD(T) on a cluster and RPBE": {"on_each_member's_sign": {"agree": 2, "disagree": 0}, "on_each_pair's_order": {"agree": 1, "disagree": 0}}, "all methods": {"on_each_member's_sign": {"agree": 2, "disagree": 0}, "on_each_pair's_order": {"agree": 1, "disagree": 0}}, "HSE06-D3(BJ) against r²SCAN+rVV10": {"on_each_member's_sign": {"agree": 2, "disagree": 0}, "on_each_pair's_order": {"agree": 1, "disagree": 0}, "mean_difference": 0.03, "mean_absolute_difference_as_percent_of_the_mean_size": 6.4, "mean_absolute_difference_in_changes_between_members_as_percent_of_their_mean_size": 5.6}, "rev-vdW-DF2 against r²SCAN+rVV10": {"on_each_member's_sign": {"agree": 2, "disagree": 0}, "on_each_pair's_order": {"agree": 1, "disagree": 0}, "mean_difference": -0.065, "mean_absolute_difference_as_percent_of_the_mean_size": 13.8, "mean_absolute_difference_in_changes_between_members_as_percent_of_their_mean_size": 8.3}, "ωB97M-V against r²SCAN+rVV10": {"on_each_member's_sign": {"agree": 2, "disagree": 0}, "on_each_pair's_order": {"agree": 1, "disagree": 0}, "mean_difference": 0.01, "mean_absolute_difference_as_percent_of_the_mean_size": 4.3, "mean_absolute_difference_in_changes_between_members_as_percent_of_their_mean_size": 11.1}, "CCSD(T) on a cluster against r²SCAN+rVV10": {"on_each_member's_sign": {"agree": 2, "disagree": 0}, "on_each_pair's_order": {"agree": 1, "disagree": 0}, "mean_difference": -0.035, "mean_absolute_difference_as_percent_of_the_mean_size": 7.4, "mean_absolute_difference_in_changes_between_members_as_percent_of_their_mean_size": 13.9}, "RPBE against r²SCAN+rVV10": {"on_each_member's_sign": {"agree": 2, "disagree": 0}, "on_each_pair's_order": {"agree": 1, "disagree": 0}, "mean_difference": -0.535, "mean_absolute_difference_as_percent_of_the_mean_size": 113.8, "mean_absolute_difference_in_changes_between_members_as_percent_of_their_mean_size": 52.8}}}]}